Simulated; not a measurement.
{"formula": "Rb3Cu2PdBr9", "space_group": "P-3m1", "property": "band gap", "method": {"name": "HSE06, without phonons or spin–orbit coupling", "program": "dft", "known_error": "In our tests HSE06 closed several narrow gaps, of up to 0.3 eV, and an optical one of 0.75 eV. A zero can also be false where the real crystal has a lower symmetry."}, "notes": ["The calculation keeps the crystal's symmetry, so it could miss a gap that needs orbitals or charges to order, or atoms to pair."], "caution": "The crystal's structure or ground state is in some doubt; see the notes after the results.", "values": {"band_gap_eV": 0.0}, "structure": {"cell": {"a": 7.268, "c": 8.86}, "sites": [["Rb", "1a", 0, 0, 0], ["Rb", "2d", "1/3", "2/3", 0.3296], ["Cu", "2d", "1/3", "2/3", 0.8387], ["Pd", "1b", 0, 0, 0.5], ["Br", "3e", 0.5, 0, 0], ["Br", "6i", 0.1672, 0.8328, 0.6668]], "relaxed_in": "r²SCAN+rVV10", "starting_structure": "a calculated one from the Alexandria database"}, "ground_state": {"method": "r²SCAN+rVV10", "program": "dft", "energy_above_hull_meV_per_atom": 0, "band_gap_eV": 0.0, "magnetic_order": "none"}, "notes_on_the_results": {"notes": ["The remaining notes are on the crystal's structure and ground state.", "In our runs, under 1% of the halogen-rich crystals that began from a measured structure were metals without moments. So the real crystal may distort, split its valences or take moments, and have a gap, though HSE06 seldom opened one in such a metal's own structure."]}, "run_times": {"this_property": ["HSE06 single point with band energies (15 atoms, 36 k-points, bands at 7 k-points): 23 s on 16 vCPUs (AMD EPYC).", "HSE06 single point (15 atoms, 36 k-points): 18 s on 16 vCPUs (AMD EPYC).", "Together these used 11 vCPU-minutes."]}}